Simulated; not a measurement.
{"formula": "Ge2SeS", "space_group": "P2_1/m", "property": "core-level shift in X-ray photoemission", "of": {"line": "S 2p", "reference": "2H-TaS₂, in space group 194"}, "method": {"name": "r²SCAN without spin–orbit coupling, with a core electron taken out of one atom in a supercell of 48 atoms, and the valence electrons relaxed (ΔSCF). Our own script subtracts the reference crystal's result", "program": "VASP 6.6.1, with our DFT code and pydefect 0.10.1 for a charged supercell's images", "known_error": "In our tests on 31 lines of mostly covalent crystals with a gap and no oxygen or halogen, it missed the measured shifts by 0.3 eV on average, usually too high, and by about 0.9 in diamond, AlN and ZnS, while in ionic oxides most shifts were about 1 eV too high."}, "notes": ["The hole leaves the supercell charged. The screening part includes a correction of +0.17 eV for its periodic images, with the electrons' permittivity of 11.4 to 12.4 that our DFT code gives in r²SCAN.", "Counted from the valence band's top, as the known error's measurements of such crystals are too, a shift tells as much of that top as of the atom's charge. Counted from the Fermi level, as most spectra are, the line would lie higher by up to that top's real distance from the conduction band. The top is r²SCAN's, whose error differs between kinds of state, so a small shift between two crystals with unlike tops may be the functional's.", "A positive shift is a higher binding energy than the reference's. The initial-state part is from the level's depth in the ground state, and the screening part is positive where the hole is screened less well than in the reference. Satellites, vibrations and surfaces are left out.", "The level's depth is from the crystal's own cell, and the screening part from two runs of the supercell with the same settings, with the hole and without. There the hole's atom is a species of its own, and the others may have softer PAW files.", "The reference was calculated at its measured structure.", "The remaining notes are on the crystal's structure and ground state.", "The gap in r²SCAN+rVV10 is typically 20 to 30% too narrow, by our tests."], "structure": {"cell": {"a": 4.499, "b": 3.708, "c": 10.725, "beta": 90.54}, "sites": [["Ge", "2e", 0.1103, 0.25, 0.3669], ["Ge", "2e", 0.3631, 0.25, 0.8847], ["Se", "2e", 0.5082, 0.25, 0.6536], ["S", "2e", 0.9856, 0.25, 0.1462]], "relaxed_in": "r²SCAN+rVV10", "starting_structure": "an ordered model of a disordered alloy, made by putting other elements into a structure from the Materials Project or the Crystallography Open Database and relaxing it with the learned potential PET-OMat"}, "values": {"binding_energy_from_the_valence_band_top_eV": 161.5, "binding_energy_shift_eV": 0.69, "initial_state_part_eV": 0.62, "screening_part_eV": 0.07, "counted_from": "the valence band's top", "reference_counted_from": "the Fermi level"}, "ground_state": {"method": "r²SCAN+rVV10", "program": "our DFT code", "energy_above_hull_meV_per_atom": 30, "magnetic_order": "none"}, "run_times": {"this_property": ["Our DFT code, r²SCAN DFPT permittivity and Born charges with their ground state (8 atoms, 100 k-points, 480-point k-mesh for the density and further k-points of its own for the field's response): 68 s on 16 vCPUs (AMD EPYC).", "pydefect, image-charge correction: 2 s on 4 vCPUs (AMD EPYC).", "Its runs, timed or not, include those on its reference."]}}